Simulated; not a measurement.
{"property": "adsorption energy", "adsorbate": "C2H4", "adsorbate_name": "ethylene", "adsorbate_formula": "C2H4", "surface": "a free monolayer of WS₂", "series": ["Adsorption of C2H4 on layered materials, changing the material"], "definition": "The energy of the slab with one adsorbate, less those of the relaxed clean slab and the free adsorbate, so that a negative one means binding. It has no zero-point, thermal or spin–orbit term.", "method": "Plane-wave PAW DFT, with a dipole correction and Gaussian smearing of 0.01 eV, extrapolated to none. r²SCAN+rVV10 relaxed the slabs at a cutoff of 570 eV with a shifted 2×2 mesh. rev-vdW-DF2, RPBE-D3, HSE06-D3 and ωB97M-V are self-consistent single points on those structures, at 510 eV (570 for ωB97M-V). D3 is the dftd3 library's, with zero damping for RPBE and Becke–Johnson damping for HSE06. The free adsorbate is in a box, at Γ. The DFT code's cutoffs are the middle of a smooth edge, and its single points have its search for lower electronic states. The slab's runs have no spin, and that with the adsorbate was tested for a magnetic state.", "slab": "The sheet has the bulk crystal's lattice, and one atom is held so that it can't drift. Its cell has 32 S and 16 W, and one adsorbate on one side, which is 0.72 per nm².", "search": "The learned potential PET-MAD with D3 proposed poses from 80 starts and 48 further moves. DFT took a few steps in 10 trials, and went on to relax 4. The search was for the whole molecule, and didn't look for its reactions, whose products may lie much lower. Starts were put in contact, so a barrier may lie between the gas and a structure here.", "known_errors": "Against 9 measured energies of hydrocarbons, N₂ and CO on graphite or graphene, r²SCAN+rVV10 passed our check. It missed them by 0.01 eV on average (3% of their mean), and changes between like cases by 0.02 eV (7%). The other methods' errors in the energies were 6% in rev-vdW-DF2 and 6% in RPBE-D3. No other layered crystal was checked, so this case counts as unchecked. In 76 adsorptions of molecules on silicon and, less often, its oxide and nitride, mostly weak ones, the mean differences from our values corrected to CCSD(T) were 8% (0.05 eV) for r²SCAN+rVV10, 10% for rev-vdW-DF2, 12% for ωB97M-V, 15% for RPBE-D3 and 17% for HSE06-D3. In 70 random cases, two searches that were at least as thorough as this one differed by over 0.05 eV in five (by up to 1.2 eV, or about 50%), and in a sixth only one of them found a minimum with the molecule whole. So a lower structure is missed in a few per cent or more. In 25 cases, 1.3 to 2 times the area moved the energy by 0.02 eV on average (1%), and 0.19 at most. In 27 cases on nine crystalline faces, a slab half as thick again moved it by 0.01 eV on average (1%) and 0.08 at most, but on rutile TiO₂(110) the thickness moved it by up to 0.3 eV (12%).", "adsorption_energy_eV": {"r²SCAN+rVV10": -0.19, "rev-vdW-DF2": -0.19, "RPBE-D3": -0.23, "HSE06-D3": -0.29, "ωB97M-V": -0.23}, "agreement": "The 5 functionals agree on the sign. They span 0.10 eV, or 53% of r²SCAN+rVV10's value.", "in_r²SCAN+rVV10": {"geometry": {"about": "A bond here is a distance within 0.4 Å of the sum of two covalent radii, or 0.3 Å with H.", "binding": "No atom of it is within bonding distance of the surface, and it has no ordinary hydrogen bond.", "pair_that_comes_nearest_to_a_bond_ang": {"adsorbate C to surface S": 3.5}, "height_of_its_lowest_C_over_the_outermost_S_ang": 3.21, "its_most_changed_bonds_free_and_adsorbed_ang": {"C–H": [[1.083, 1.085], [1.083, 1.084], [1.084, 1.084], [1.084, 1.084]], "C–C": [[1.325, 1.326]]}, "largest_move_in_the_slab_but_for_H_ang": {"W": 0.01}, "shortest_distance_to_its_periodic_images_ang": 9.99}, "parts_of_the_energy_eV": {"straining_the_slab": 0.0, "straining_the_adsorbate": 0.0, "joining_the_two_in_those_shapes": -0.19}, "rVV10's_term_within_the_whole_eV": -0.14, "bader_charges_e": {"net_on_the_adsorbate's_atoms": 0.01}, "dipole_of_the_free_adsorbate_debye": 0.0, "shift_of_the_vacuum_level_on_adsorption_eV": -0.04, "vibrations": {"about": "Harmonic and unscaled. The slab is fixed. Modes against the surface are rough, and those under 100 cm⁻¹ aren't listed.", "free_per_cm": [3224, 3194, 3133, 3119, 1683, 1470, 1380, 1245, 1078, 973, 967, 831], "adsorbed_per_cm": [3216, 3188, 3125, 3113, 1675, 1466, 1375, 1240, 1071, 974, 966, 828, 130, 101], "change_of_zero_point_energy_on_adsorption_eV": 0.02}, "structure": {"about": "In Å, from the slab's nearest atom, with z along the outward normal.", "cell_ang": [[12.682, 0.0, 0.0], [-6.341, 10.983, 0.0], [0.0, 0.0, 24.0]], "adsorbate": ["C 1.81 0.28 3.21", "C 1.09 1.40 3.21", "H 2.84 0.27 3.54", "H 1.39 -0.66 2.88", "H 0.06 1.41 2.88", "H 1.51 2.34 3.53"], "nearest_atoms_of_the_slab": ["S 0.00 0.00 0.00", "S 3.17 0.00 0.00", "S 1.59 2.75 0.00", "S 1.59 -2.74 0.00", "S -1.58 2.75 0.00", "S -3.17 0.00 0.00", "S -1.58 -2.74 0.00", "W 1.59 0.92 -1.56", "S 4.76 2.75 0.00", "W -1.58 0.92 -1.56"]}}, "orbital_levels_from_the_vacuum_eV": {"about": "A thin slab's edges differ from a thick crystal's, and may be those of either face. An empty level within 1.2 eV of the vacuum is left out.", "r²SCAN+rVV10": {"clean_slab_over_the_whole_zone": {"highest_filled": -5.95, "lowest_empty": -3.98}, "free_adsorbate": {"highest_filled": -6.95}, "clean_slab_on_the_mesh": {"highest_filled": -6.01, "lowest_empty": -3.9}, "with_the_adsorbate_on_the_mesh": {"highest_filled": -5.96, "lowest_empty": -3.86, "shares_of_those_on_the_adsorbate": [0.02, 0.0]}}, "HSE06": {"clean_slab_over_the_whole_zone": {"highest_filled": -6.12, "lowest_empty": -3.79}, "free_adsorbate": {"highest_filled": -7.51}, "clean_slab_on_the_mesh": {"highest_filled": -6.19, "lowest_empty": -3.69}, "with_the_adsorbate_on_the_mesh": {"highest_filled": -6.17, "lowest_empty": -3.67, "shares_of_those_on_the_adsorbate": [0.0, 0.0]}}}, "runs_below": "They are those on the slab with its adsorbate, and any that ran out of memory. The references' had like inputs, and are left out with their warnings. The first steps were stopped after six on purpose, which the DFT code can call a failure.", "run_times": ["search for poses with the learned potential PET-MAD-S 1.6.0 and D3 (54 atoms): 406 s on 16 vCPUs (Intel Xeon).", "r²SCAN+rVV10 first steps from several poses in the DFT code, 3 runs (54 atoms): 251 to 965 s each on 8 vCPUs (AMD EPYC, Intel Xeon).", "r²SCAN+rVV10 relaxation, 4 runs (54 atoms): 56 to 507 s each on 8 vCPUs (AMD EPYC, Intel Xeon).", "r²SCAN+rVV10 forces at displaced structures, for vibrations, in the DFT code (54 atoms): 2,552 s on 8 vCPUs (Intel Xeon).", "r²SCAN+rVV10 single point, 2 runs (54 atoms): 620 to 891 s each on 8 vCPUs (AMD EPYC, Intel Xeon).", "rev-vdW-DF2 and RPBE single points (54 atoms): 51 s on 8 vCPUs (AMD EPYC).", "HSE06 single point (54 atoms): 1,406 s on 8 vCPUs (Intel Xeon).", "run in the DFT code that needed more memory: 3,037 s on 8 vCPUs (Intel Xeon).", "ωB97M-V single point (54 atoms): 1,956 s on 16 vCPUs (AMD EPYC)."]}